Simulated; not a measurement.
{"material": "amorphous SiO₂/largely crystalline HfO₂ with an oxide layer of 75% Gd and 25% V", "family": "dipole layers between amorphous silica and largely crystalline hafnia", "design": {"dopant": "V", "codopant": "Gd", "share": 75}, "added_cations_1e14_per_cm2": {"Gd": 5.44, "V": 1.81}, "method": "Learned potentials made this structure. NEP89 quenched the two films, and PET-MAD relaxed them, and then, with every mass set to 25 u, melted the middle of the stack at 5000 K, held it at 3200 K for 4.5 ps, cooled it to 1400 K in 9 ps and then to 100 K, and relaxed it. r²SCAN in VASP at 420 eV (PAW, Γ point, dipole correction) then relaxed it for up to 12 steps, towards 0.12 eV/Å. Atoms tagged 0 stayed where the potentials put them, and those tagged 2 moved as one body. A threshold shift is the vacuum step of a blank, which is the same stack with a layer of HfO₂, less this stack's. The learned potential is poor for open 4f shells, so it melted Y in place of Gd, and only the DFT relaxation tells the two apart. There Gd is trivalent, with its 4f electrons held in the core, so their levels are left out of the gap. Our DFT code has no PAW file of Eu, Gd or Yb with 4f in the core, so VASP calculated these cells. The undoped ones are our DFT code's.", "check_against_measurements": "This method missed its check: for six elements, differences between mean shifts were 0.32 V off, where 0.25 was allowed and predicting no change gives 0.44. That supports a large change's direction, and not its size. The other quantities are unchecked. Measured with Gd alone, in other stacks: about −0.35 V from a cap of unknown dose, though +0.11 V without the gate's silicon overlayer (Caraveo-Frescas et al., Applied Physics Letters, 2012). No measured shift was compared for V.", "limits": "There is no silicon channel, gate metal or fixed charge, and the layer was put at the interface by hand. The potentials have no explicit long-range electrostatics. PET-MAD's energies favour large dipoles more than r²SCAN's do, so it probably exaggerates differences between layers. The slab's free faces can set its gap. The melt's height is fixed by an assumed volume for each oxide, which the added thickness mostly repeats.", "note": "This is one small glass. Its step scatters from glass to glass by 0.6 to 1.2 V, depending on the layer, so only the mean of many is a prediction. A state's shares are of its weight inside VASP's PAW spheres, and another division would give other shares.", "zero_of_the_shifts": "The blank only adds HfO₂ to HfO₂, which should shift nothing, yet its vacuum step lies 0.26 ± 0.05 V from that of the stack with no layer, for an unknown cause. So the zero of these shifts is unsure by about that much, and those from the blank were mostly more negative than the measured ones.", "threshold_shift_of_all_cells_V": {"mean": -0.349, "standard_error": 0.066, "cells": 128, "mean_from_the_stack_with_no_layer": -0.084}, "r2SCAN": {"vacuum_step_hafnia_less_silica_eV": 0.677, "slab_gap_eV": 1.366, "highest_filled_state_shares": {"Si": 0.0, "O": 0.94, "Hf": 0.06, "Gd": 0.0, "V": 0.0}, "lowest_empty_state_shares": {"Si": 0.0, "O": 0.17, "Hf": 0.03, "Gd": 0.0, "V": 0.79}, "threshold_shift_V": -2.698, "largest_force_left_eV_per_angstrom": 0.222, "dopants": {"Gd": {"effective_coordination_number": 5.24, "oxygen_bond_angstrom": 2.273, "share_of_its_oxygens_on_Si": 0.27, "share_of_its_oxygens_on_Hf": 0.8}, "V": {"effective_coordination_number": 3.77, "oxygen_bond_angstrom": 1.743, "share_of_its_oxygens_on_Si": 0.25, "share_of_its_oxygens_on_Hf": 0.5}}, "Si_O_Si_bridges": 39, "oxygens_on_one_Si": 17, "O_O_bonds": 0}, "structure_from_the_learned_potentials": {"cell_angstrom": [10.5, 10.5, 29.0], "elements": "Si O O Si O O Si O O O O O O O O O O O Si Si O Si O O O O Si Si O O Si O O Si Si O Si O Si Si O O O O Si Si O O O O O O O Si Si O O O Si Si Si O O Si O O O Si O O O Si O Hf Hf O Hf O O O Hf O O Hf O O O O O O Hf Hf Hf O O O O Hf O Hf Hf O O Hf Hf O O Hf O Hf Hf O Hf O Hf O Hf O O O O O Hf O O Hf O O O Hf O O O O O O O O O O O Hf O Hf O O O O O Gd O O O O O O O Gd Gd V Gd V O Gd O Gd", "tags": "1101100101110010011011110110010001000101000001111001001000110110100010101112221221122122211212112222111212211222211211112211221211212112212211121111111111111111111111", "positions_angstrom": [[3.884, 10.098, 11.386], [3.404, 6.626, 9.623], [6.627, 9.704, 5.22], [7.442, 9.495, 11.938], [8.206, 6.1, 12.02], [6.718, 4.893, 7.414], [4.509, 2.993, 8.127], [5.863, 2.949, 8.985], [7.6, 8.615, 7.512], [7.564, 0.464, 12.534], [5.635, 5.92, 11.386], [8.004, 6.308, 18.472], [5.556, 5.339, 5.077], [1.045, 4.351, 5.738], [4.189, 10.008, 9.765], [8.348, 3.036, 8.077], [1.243, 9.675, 5.351], [7.584, 4.585, 10.019], [2.113, 6.528, 10.62], [0.204, 8.68, 6.127], [0.827, 7.951, 13.306], [4.965, 0.893, 13.877], [4.995, 0.357, 12.298], [1.199, 7.776, 10.166], [4.457, 6.346, 7.196], [9.097, 3.687, 14.125], [5.26, 3.916, 14.068], [7.862, 9.688, 6.297], [9.864, 2.401, 6.04], [1.36, 5.066, 10.103], [4.021, 10.445, 8.237], [7.293, 3.114, 5.629], [2.915, 6.08, 5.104], [1.51, 3.625, 9.481], [3.371, 5.82, 8.259], [4.822, 3.277, 6.548], [7.117, 3.914, 8.658], [7.247, 9.527, 10.284], [1.555, 5.878, 5.993], [7.128, 5.945, 10.798], [3.652, 4.265, 8.676], [3.831, 10.454, 5.116], [1.917, 5.953, 7.574], [3.85, 1.557, 8.326], [6.113, 4.17, 6.075], [1.108, 0.908, 11.058], [7.11, 7.026, 9.578], [2.609, 6.251, 12.112], [6.423, 8.376, 12.552], [1.891, 1.73, 5.969], [5.171, 9.845, 7.255], [1.62, 2.389, 10.422], [8.015, 0.734, 6.785], [0.844, 2.901, 6.474], [10.052, 3.649, 15.515], [9.223, 9.119, 5.619], [2.683, 10.059, 7.401], [0.941, 3.118, 8.087], [0.283, 8.861, 9.359], [7.765, 8.432, 9.171], [2.395, 0.167, 5.914], [4.607, 2.5, 13.683], [8.963, 8.911, 12.472], [8.362, 2.306, 6.606], [0.593, 10.366, 9.903], [4.749, 7.971, 5.197], [0.517, 7.113, 5.736], [4.431, 6.442, 5.582], [9.31, 8.308, 9.604], [0.293, 8.938, 7.734], [0.028, 1.263, 12.145], [5.069, 9.499, 5.656], [2.006, 10.434, 19.882], [1.341, 1.788, 19.857], [8.839, 1.872, 19.03], [3.61, 9.068, 22.104], [4.727, 7.319, 22.393], [6.092, 0.316, 23.865], [9.037, 4.217, 16.678], [3.608, 5.573, 22.104], [4.725, 0.318, 22.39], [3.76, 0.038, 14.523], [7.085, 6.166, 15.596], [7.39, 9.062, 23.493], [3.61, 2.07, 22.102], [10.075, 7.417, 20.269], [8.86, 5.565, 22.104], [6.136, 2.062, 21.906], [8.534, 0.312, 23.915], [4.509, 7.712, 14.679], [4.956, 6.138, 16.04], [2.142, 9.066, 23.497], [1.907, 6.776, 17.418], [3.286, 3.82, 23.916], [4.354, 5.307, 13.949], [5.527, 2.297, 17.728], [8.534, 3.811, 23.914], [4.724, 3.821, 22.39], [8.539, 7.314, 23.921], [7.387, 2.061, 23.491], [3.53, 9.135, 15.878], [5.564, 5.168, 17.796], [4.933, 3.906, 20.195], [2.139, 2.068, 23.492], [8.109, 5.433, 13.86], [0.843, 3.819, 23.866], [8.861, 9.062, 22.104], [0.442, 9.135, 19.7], [4.848, 7.314, 20.238], [9.978, 7.314, 22.396], [9.974, 3.813, 22.391], [0.89, 9.057, 21.913], [7.39, 5.563, 23.493], [9.954, 0.455, 20.211], [8.44, 7.29, 16.809], [3.291, 7.321, 23.923], [6.546, 0.31, 16.986], [10.186, 9.756, 17.716], [4.061, 7.54, 17.289], [7.509, 9.033, 16.891], [6.138, 9.06, 21.909], [6.098, 7.314, 23.867], [5.629, 1.993, 19.744], [1.72, 5.194, 18.666], [6.093, 3.817, 23.865], [2.139, 5.569, 23.496], [3.113, 5.342, 16.327], [0.886, 2.062, 21.908], [0.267, 1.703, 18.026], [4.807, 7.207, 12.643], [6.137, 5.564, 21.908], [4.735, 0.364, 20.31], [0.887, 5.562, 21.911], [7.496, 3.459, 19.166], [10.122, 3.336, 20.042], [3.285, 0.32, 23.915], [8.859, 2.061, 22.101], [1.95, 7.826, 15.663], [0.848, 7.313, 23.872], [0.844, 0.318, 23.866], [1.867, 0.031, 16.504], [7.014, 3.669, 17.161], [7.187, 0.728, 19.164], [9.975, 0.313, 22.391], [3.716, 8.57, 11.814], [10.397, 2.034, 15.521], [9.995, 10.02, 14.897], [3.03, 2.335, 19.163], [4.704, 10.04, 17.333], [9.108, 1.343, 13.664], [9.196, 7.173, 14.712], [1.972, 8.164, 18.827], [5.605, 3.955, 15.653], [6.637, 4.251, 13.318], [10.362, 6.861, 17.39], [0.733, 4.672, 15.178], [8.055, 1.812, 17.047], [3.589, 4.102, 18.269], [10.074, 5.479, 19.233], [0.306, 0.455, 16.662], [6.274, 5.798, 19.767], [9.924, 8.548, 13.865], [6.199, 0.756, 14.982], [3.953, 9.07, 19.352], [2.49, 0.359, 11.638], [2.055, 6.072, 14.278]]}, "structure_after_r2SCAN": {"cell_angstrom": [10.5, 10.5, 29.0], "elements": "Si O O Si O O Si O O O O O O O O O O O Si Si O Si O O O O Si Si O O Si O O Si Si O Si O Si Si O O O O Si Si O O O O O O O Si Si O O O Si Si Si O O Si O O O Si O O O Si O Hf Hf O Hf O O O Hf O O Hf O O O O O O Hf Hf Hf O O O O Hf O Hf Hf O O Hf Hf O O Hf O Hf Hf O Hf O Hf O Hf O O O O O Hf O O Hf O O O Hf O O O O O O O O O O O Hf O Hf O O O O O Gd O O O O O O O Gd Gd V Gd V O Gd O Gd", "tags": "1101100101110010011011110110010001000101000001111001001000110110100010101112221221122122211212112222111212211222211211112211221211212112212211121111111111111111111111", "positions_angstrom": [[3.599, 10.012, 11.304], [3.301, 6.669, 9.592], [6.627, 9.704, 5.22], [7.044, 9.468, 11.844], [7.942, 6.07, 12.047], [6.718, 4.893, 7.414], [4.509, 2.993, 8.127], [5.878, 2.924, 8.951], [7.6, 8.615, 7.512], [7.166, 0.458, 12.359], [5.409, 5.906, 11.266], [7.34, 6.009, 18.135], [5.556, 5.339, 5.077], [1.045, 4.351, 5.738], [4.077, 9.927, 9.735], [8.348, 3.036, 8.077], [1.243, 9.675, 5.351], [7.521, 4.588, 10.029], [1.977, 6.597, 10.537], [0.204, 8.68, 6.127], [0.372, 7.739, 13.071], [4.518, 0.76, 13.805], [4.676, 0.233, 12.25], [1.086, 7.852, 10.114], [4.457, 6.346, 7.196], [8.619, 3.511, 14.149], [4.928, 3.752, 13.835], [7.862, 9.688, 6.297], [9.864, 2.401, 6.04], [1.174, 5.143, 10.019], [4.021, 10.445, 8.237], [7.293, 3.114, 5.629], [2.915, 6.08, 5.104], [1.179, 3.649, 9.552], [3.371, 5.82, 8.259], [4.822, 3.277, 6.548], [7.117, 3.914, 8.658], [6.993, 9.48, 10.181], [1.555, 5.878, 5.993], [6.934, 5.924, 10.778], [3.652, 4.265, 8.676], [3.831, 10.454, 5.116], [1.917, 5.953, 7.574], [3.85, 1.557, 8.326], [6.113, 4.17, 6.075], [0.791, 0.891, 11.084], [7.003, 6.98, 9.536], [2.426, 6.193, 12.007], [6.012, 8.356, 12.437], [1.891, 1.73, 5.969], [5.171, 9.845, 7.255], [1.08, 2.484, 10.574], [8.015, 0.734, 6.785], [0.844, 2.901, 6.474], [9.598, 3.476, 15.521], [9.223, 9.119, 5.619], [2.683, 10.059, 7.401], [0.941, 3.118, 8.087], [0.129, 8.904, 9.341], [7.637, 8.4, 9.154], [2.395, 0.167, 5.914], [4.167, 2.363, 13.547], [8.536, 8.854, 12.396], [8.362, 2.306, 6.606], [0.308, 10.436, 9.849], [4.749, 7.971, 5.197], [0.517, 7.113, 5.736], [4.431, 6.442, 5.582], [9.177, 8.317, 9.594], [0.293, 8.938, 7.734], [-0.256, 1.054, 12.245], [5.069, 9.499, 5.656], [1.285, 9.984, 19.69], [0.719, 1.33, 19.672], [8.181, 1.488, 18.936], [2.79, 8.585, 21.838], [3.908, 6.836, 22.126], [5.272, -0.167, 23.599], [8.569, 3.949, 16.717], [2.789, 5.09, 21.838], [3.905, -0.165, 22.124], [3.29, -0.106, 14.408], [6.563, 6.095, 15.338], [6.571, 8.579, 23.227], [2.79, 1.587, 21.836], [9.292, 6.972, 20.013], [8.04, 5.082, 21.838], [5.317, 1.579, 21.64], [7.715, -0.171, 23.649], [3.98, 7.524, 14.515], [4.461, 5.916, 15.894], [1.322, 8.583, 23.231], [1.265, 6.428, 17.168], [2.466, 3.337, 23.65], [4.045, 5.152, 13.77], [4.911, 2.02, 17.485], [7.715, 3.328, 23.648], [3.905, 3.338, 22.124], [7.72, 6.831, 23.655], [6.568, 1.578, 23.225], [2.976, 8.926, 15.699], [4.951, 4.829, 17.568], [4.209, 3.485, 19.942], [1.32, 1.586, 23.226], [7.647, 5.242, 13.796], [0.024, 3.336, 23.6], [8.042, 8.579, 21.838], [-0.261, 8.657, 19.497], [4.102, 6.792, 19.995], [9.159, 6.831, 22.13], [9.155, 3.33, 22.125], [0.071, 8.574, 21.647], [6.57, 5.08, 23.227], [9.207, -0.037, 19.974], [7.897, 7.122, 16.636], [2.472, 6.838, 23.657], [5.956, 0.052, 16.854], [9.604, 9.356, 17.497], [3.471, 7.28, 17.08], [6.944, 8.831, 16.728], [5.318, 8.577, 21.643], [5.278, 6.831, 23.6], [4.817, 1.564, 19.513], [1.05, 4.771, 18.288], [5.274, 3.334, 23.598], [1.32, 5.086, 23.23], [2.638, 5.09, 16.034], [0.067, 1.579, 21.642], [-0.402, 1.308, 17.932], [4.449, 7.108, 12.54], [5.318, 5.081, 21.642], [3.972, -0.07, 20.072], [0.068, 5.08, 21.644], [6.87, 3.147, 19.028], [9.418, 2.904, 19.866], [2.466, -0.163, 23.649], [8.039, 1.578, 21.834], [1.396, 7.593, 15.466], [0.028, 6.83, 23.605], [0.024, -0.165, 23.6], [1.356, -0.271, 16.431], [6.474, 3.332, 17.056], [6.446, 0.412, 18.949], [9.156, -0.17, 22.125], [3.339, 8.497, 11.725], [10.04, 1.89, 15.494], [9.547, 9.846, 14.795], [2.406, 1.89, 18.939], [4.143, 9.756, 17.133], [8.665, 1.206, 13.65], [8.762, 7.016, 14.591], [1.293, 7.675, 18.682], [5.383, 3.76, 15.39], [6.277, 4.067, 13.009], [9.772, 6.62, 17.202], [0.19, 4.607, 15.17], [7.502, 1.52, 16.919], [2.968, 3.686, 17.974], [9.394, 5.029, 18.933], [-0.251, 0.117, 16.525], [5.693, 5.394, 19.569], [9.503, 8.36, 13.736], [5.763, 0.605, 14.858], [3.281, 8.59, 19.143], [2.263, 0.396, 11.446], [1.63, 5.866, 14.092]]}, "run_times": ["melt and quench of 2 cells with the learned potential PET-MAD, 64 runs (166 atoms): 2,123 to 7,068 s each on 4 vCPUs (AMD EPYC, Intel Xeon).", "r²SCAN relaxation in VASP, 128 runs (166 atoms): 1,186 to 7,533 s each on 16 vCPUs (AMD EPYC, Intel Xeon).", "HSE06 single point in VASP, 4 runs (166 atoms): 1,596 to 2,105 s each on 16 vCPUs (AMD EPYC)."]}